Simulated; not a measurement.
{"formula": "ScZn2In", "space_group": "P4/mmm", "property": "optical response and colour of a metal", "method": {"name": "r²SCAN", "program": "dft", "known_error": "In our tests on 21 metals, its reflectance near 633 nm missed the measured one by 4 percentage points in the median, but by 19 to 28 in copper, TiN and AuAl₂, and in an earlier test by 38 in VN."}, "notes": ["The spectrum is that of independent particles, without local fields or spin–orbit coupling. The free electrons' damping isn't calculated, but taken as 0.1 eV. The transitions between bands are smeared by 0.1 eV, and their lifetimes, which would smooth peaks and dips, are left out.", "A reflectance is a flat surface's at normal incidence, and the colour is that of its mirror reflection in daylight. They and ε are means over polarisations. The film is free-standing and has that mean ε, and the sunlight is AM1.5G. The sphere is far smaller than the wavelength, and a value for a range is a mean over photon energy.", "The lowest plasmon is taken as the first energy at which ε₁ rises through zero with an ε₂ under 2, or under 5 if that zero is sharp. The strongest peak of energy loss can lie far higher. Over 8 eV ε₁ often grazes zero, so the plasmon can be many eV wide, and another zero could have counted. Its energy hasn't been tested against measurement."], "structure": {"cell": {"a": 4.215, "c": 4.117}, "sites": [["Sc", "1a", 0, 0, 0], ["Zn", "2e", 0, 0.5, 0.5], ["In", "1c", 0.5, 0.5, 0]], "relaxed_in": "r²SCAN", "starting_structure": "a calculated one from the Alexandria database"}, "values": {"unscreened_plasma_energy_of_free_electrons_eV": 6.16, "least_unscreened_plasma_energy_over_polarisations_eV": 5.9, "polarisation_of_plasmon_and_onset": "along c", "lowest_plasmon_eV": 12.83, "interband_onset_eV": null, "reflectance_percent": {"450 nm": 56, "550 nm": 54, "633 nm": 54, "650 nm": 54}, "permittivity_at_633_nm": {"ε1": -1.1, "ε2": 18}, "interband_ε2": {"0.5 eV": 32, "0.75 eV": 27, "1 eV": 25, "1.25 eV": 22, "1.5 eV": 17, "2 eV": 18, "3 eV": 13, "5 eV": 10}, "plasmonic_quality_−ε1/ε2_at_633_nm": 0.06, "colour_CIELAB": {"L*": 78, "a*": 0, "b*": -1, "C*": 1}, "sunlight_absorbed_by_an_opaque_piece_percent": 38, "daylight_through_a_10_nm_film_percent": 24, "width_of_hyperbolic_range_eV": 0.0, "absorption_of_a_small_sphere_in_water_um2_per_um3": {"400 to 700 nm": 16, "700 to 1350 nm": 6.2}, "mean_interband_ε2_from_800_to_2500_nm": 25}, "ground_state": {"method": "r²SCAN", "program": "dft", "energy_above_hull_meV_per_atom": 51, "magnetic_order": "none"}, "notes_on_the_results": {"notes": ["The free electrons' plasma energy is 6.16 eV (5.9 across c and 6.7 along c). The plasmon is given for light polarised along c, where the crystal conducts best. That polarisation's ε₁ first rises through zero at 3.47 eV, but with an ε₂ of 11 that is too damped to count as a plasmon. The lowest zero that is sharp, or has little loss, is the plasmon at 12.83 eV.", "For light polarised along c, the ε₂ of the transitions between bands is already over 1 at 0.3 eV, the lowest energy that is looked at, so no onset is given. A clear window, in which it stays under 1 just above the plasmon, is looked for only where the plasmon lies under 5 eV.", "At 633 nm, by axis, ε is 0.14 + 19i across c and −3.7 + 16i along c. Depending on the polarisation, it reflects 53% across c and 55% along c, a contrast of 2 points.", "The absorption of a small sphere of it in water has no strong, clear peak between 0.5 and 5 eV, but rises to 51 μm² per μm³ by 5 eV. The sphere's plasmon needs ε₁ near −3.5 and a small ε₂.", "From 3.48 eV to 3.85 eV, ε₁ is negative for one polarisation and positive for another, and that is the widest of several such stretches. But to count as hyperbolic it has to be larger in size than ε₂ in both, and no such range is 0.05 eV wide. Within that stretch it comes nearest at 3.72 eV, where ε is −1.1 + 12i across c and 0.74 + 12i along c."]}, "run_times": {"this_property": ["r²SCAN single point with independent-particle optics (4 atoms, 800 k-points, 200-point k-mesh for the optics, 54 bands, k·p interpolation between the k-points): 33 s on 4 vCPUs (AMD EPYC)."]}}